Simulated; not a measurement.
{"formula": "CoBr2·6H2O", "space_group": "C2/m", "property": "orbital make-up of the electronic states", "method": {"name": "r²SCAN+U+rVV10 (U = 2.3 eV on Co), with Löwdin's projections of the states", "program": "our DFT code", "known_error": "In our tests on eleven compounds of Cr to Ni, VASP's U, which acts on other orbitals than our DFT code's, gave the d states 1 to 9 points more of the valence edge, in one made the lowest empty state another band's, and moved the d states' centre up by up to 0.4 eV and the anion's p down by up to 0.6 in the five where those were compared, while another choice of orbitals often changes a share by 10 to 60% of itself."}, "notes": ["Our DFT code projects the states on free atoms' orbitals, made orthogonal by Löwdin's method, and our own script averages over energy, so counts and shares are approximate.", "A shell's centre is the mean energy of the middle 80% of its filled states, over all its element's atoms, and its marks are the means around their 10% and 90% points. Its count includes its share of the bonds, so a formally empty shell has one too.", "What a shell has below the lowest energy that is counted, as in the 2s bands of N, O and F, is left out, so its count can be short.", "Energies are from the valence-band top, and states are counted down to −12 eV. A shell may have gaps between its marks, so its centre is a mean and needn't be a level. Weight in a distant band can pull a mark far out, and the centre too.", "The U lowers the filled states of the shell that it acts on and raises the empty ones, so these figures depend on its size.", "The shares of the highest filled and the lowest empty state are means over any states that are degenerate with them. Those within 0.3 eV can differ, since a flatter band nearby can outweigh that state.", "The rest of the states lies in shells that aren't named, such as most elements' outer s, or in no orbital, as between the atoms. Most metals' empty p shells aren't projected on, so their neighbours' counts and shares take in part of that weight.", "These states are calculated without spin–orbit coupling, which would split Br 4p.", "The remaining notes are on the crystal's structure and ground state.", "In our tests on oxides, the gap in r²SCAN with a U missed measured ones by 0.5 eV on average, and was about as often too wide as too narrow.", "r²SCAN+U+rVV10 can choose the wrong magnetic order, or give one to a crystal that really has none."], "caution": "The crystal's structure or ground state is in some doubt; see the notes after the results.", "values": {"filled_shells": {"Co 3d": {"electrons_per_atom": 7.2, "centre_eV": -2.3, "lower_mark_eV": -5.2, "upper_mark_eV": -0.2}, "O 2p": {"electrons_per_atom": 5.0, "centre_eV": -4.77, "lower_mark_eV": -8.0, "upper_mark_eV": -1.9}, "H 1s": {"electrons_per_atom": 0.4, "centre_eV": -7.5, "lower_mark_eV": -8.1, "upper_mark_eV": -4.0}, "Br 4p": {"electrons_per_atom": 5.6, "centre_eV": -0.95, "lower_mark_eV": -2.3, "upper_mark_eV": -0.2}}, "shares_within_0.3_eV_of_the_valence_band_top_percent": {"Br 4p": 55, "Co 3d": 36, "O 2p": 7, "H 1s": 1, "the rest": 1}, "shares_within_0.3_eV_of_the_conduction_band_bottom_percent": {"Co 3d": 95, "O 2p": 3, "the rest": 1}, "shares_of_the_highest_filled_state_percent": {"Br 4p": 54, "Co 3d": 37, "O 2p": 8, "H 1s": 1}, "shares_of_the_lowest_empty_state_percent": {"Co 3d": 95, "O 2p": 3, "the rest": 1}}, "structure": {"cell": {"a": 10.941, "b": 7.08, "c": 6.723, "beta": 125.88}, "sites": [["Co", "2a", 0, 0, 0], ["O", "4i", 0.2941, 0, 0.7073], ["O", "8j", 0.0411, 0.201, 0.2567], ["H", "4i", 0.1941, 0, 0.5524], ["H", "4i", 0.279, 0, 0.8373], ["H", "8j", 0.0456, 0.2599, 0.7616], ["H", "8j", 0.1072, 0.3068, 0.2787], ["Br", "4i", 0.2862, 0, 0.1846]], "relaxed_in": "r²SCAN+U+rVV10 (U = 2.3 eV on Co)", "starting_structure": "a calculated one from the Materials Project"}, "ground_state": {"method": "r²SCAN+U+rVV10", "program": "our DFT code", "energy_above_hull_meV_per_atom": 0, "magnetic_order": "antiferromagnetic"}, "notes_on_the_results": {"notes": ["The remaining notes are on the crystal's structure and ground state.", "The electrons with a U may settle in several states, and this is the lowest that a search found in this cell."]}, "run_times": {"this_property": ["Our DFT code, r²SCAN+U+rVV10 single point with density of states (42 atoms, 75 k-points, 600-point k-mesh for the density of states, spin-polarised): 72 s on 16 vCPUs (AMD EPYC)."]}}